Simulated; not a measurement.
{"film": "amorphous In–Ga–Zn oxide (In:Ga:Zn = 2:3:1)", "defect": "none", "method": "Plane-wave PAW DFT in VASP 6.6.1, with the potentials In_d, Ga_d_GW, Zn, O and H, at 450 eV, in a periodic amorphous cell of about 72 metal atoms, made self-consistent at the one k-point (¼, ¼, ¼). Each run begins with a rough one in PBEsol, which in a charged cell gives a BRMIX warning, as it starts from neutral atoms. Every run is a single point at a structure that r²SCAN relaxed in our DFT code, in a cell that a learned potential had quenched. r²SCAN and LAK are meta-GGAs, and HSE06 is a screened hybrid. A quadrupole coupling, as NMR sees it, is C_Q = eQV_zz/h, where V_zz is the largest principal value in size of the electric field gradient at the nucleus, with the atoms at rest and no spin. η is that tensor's asymmetry, from 0 to 1, and near 1 the sign of C_Q means little. Q is 2.85783 for ²H, −25.58 for ¹⁷O, 772 for ¹¹⁵In, 107 for ⁷¹Ga and 122 for ⁶⁷Zn, in mb (Pyykkö, Mol. Phys. 116, 1328, 2018), the last good to 8%. The cores are frozen, so their polarisation is left out. Semicore r²SCAN frees the s and p shells under the metals' d shells, with their _sv_GW potentials at 520 eV. In, Ga and Zn count as bonded to O within 2.65, 2.35 and 2.5 Å, and to H within 2.45, 2.2 and 2.25, and H to O within 1.3.", "film's_making": "The film is modelled by 8 cubic, periodic and stoichiometric cells of 174 atoms, with no surface and no hydrogen of their own. A learned potential cooled each from a melt, at 10 K/ps from 1,900 to 700 K, at no pressure. r²SCAN relaxed the cells to zero pressure, though a cube keeps a shear stress of about 1 GPa, and aged them: it put a vacancy (neutral, and +2) or a proton at each O, or a hydride beside each metal atom, relaxed, undid that and relaxed again, and kept any form that was over 0.04 eV lower with no O–O or metal–metal bond. A wider search can still find lower ones. A sputtered or ALD film isn't made so, and its structure may differ.", "known_errors": "Against PySCF's r²SCAN with all electrons in 11 small molecules, the gradients at In, Ga and Zn were on average 10 to 12% too small with the usual potentials, and 2 to 4% with semicore ones, which free the next s and p shells. With either they were about 4% too small at O, and 3% too large at H. In four cells of amorphous InGaZnO₄, semicore potentials raised In's by 10%, Ga's by 9% and Zn's by 4%. No value here is corrected for that. In five defects' cells with the usual potentials, a cutoff of 600 eV or four k-points moved an element's in r²SCAN by under 1% on average. No larger cell was tried, and no second code has repeated a film.", "lab_check": "Against seven measured couplings of Zn, Ga and O in crystalline oxides and hydroxides, r²SCAN's median miss was 20%, which misses our bar of 15%, LAK's 20% and HSE06's 18%. r²SCAN's were 20 to 26% too small at three Ga, 43% at the one Zn, and up to 17% too large at three O. With semicore potentials, which we tried afterwards, its median miss was 18%. We found none at In or H, or in a film.", "series": "Quadrupole couplings: perfect cells of amorphous In–Ga–Zn oxide (In:Ga:Zn = 2:3:1)", "cell": {"name": "cell 5", "atoms": "In24 Ga36 Zn12 O102", "side_Å": 12.95, "film's_density_g/cm³": 5.81}, "¹¹⁵In": {"columns": "the atom (and its neighbours), its shortest and longest bonds in Å, C_Q in MHz in r²SCAN, LAK, HSE06 and semicore r²SCAN, and η in r²SCAN", "rows": ["0 (6 O) 2.13 2.42 -102 -100 -109 -112 0.21", "1 (6 O) 2.14 2.43 214 213 227 229 0.22", "2 (6 O) 2.05 2.38 162 160 170 186 0.69", "3 (5 O) 2.05 2.25 182 179 195 208 0.97", "4 (6 O) 2.10 2.30 225 222 237 248 0.78", "5 (5 O) 2.05 2.41 -207 -206 -216 -215 0.48", "6 (6 O) 2.15 2.27 -135 -133 -143 -145 0.67", "7 (6 O) 2.08 2.30 -257 -255 -270 -269 0.90", "8 (6 O) 2.13 2.27 -91 -90 -95 -104 0.35", "9 (5 O) 2.04 2.38 -241 -239 -255 -250 0.90", "10 (5 O) 2.04 2.43 246 245 258 252 0.33", "11 (6 O) 2.08 2.41 389 385 406 422 0.07", "12 (6 O) 2.08 2.41 -255 -253 -268 -260 0.75", "13 (6 O) 2.03 2.26 -220 -219 -230 -228 0.81", "14 (5 O) 2.07 2.17 -145 -145 -154 172 0.99", "15 (5 O) 2.04 2.14 180 179 189 216 0.56", "16 (6 O) 2.14 2.56 263 260 277 295 0.61", "17 (6 O) 2.16 2.29 117 115 122 134 0.14", "18 (6 O) 2.09 2.45 271 269 282 305 0.64", "19 (6 O) 2.12 2.32 200 197 208 207 0.65", "20 (5 O) 2.07 2.17 150 148 156 173 0.29", "21 (6 O) 2.09 2.30 -109 -108 -113 -122 0.98", "22 (5 O) 2.08 2.25 -258 -256 -272 -290 0.65", "23 (6 O) 2.06 2.39 147 147 154 160 0.41"], "mean_size_of_C_Q_MHz": {"all": {"r²SCAN": 198, "LAK": 197, "HSE06": 209, "semicore r²SCAN": 217}, "the 8 with 5 O": {"r²SCAN": 201, "LAK": 200, "HSE06": 212, "semicore r²SCAN": 222}, "the 16 with 6 O": {"r²SCAN": 197, "LAK": 195, "HSE06": 207, "semicore r²SCAN": 214}}}, "⁷¹Ga": {"columns": "the atom (and its neighbours), its shortest and longest bonds in Å, C_Q in MHz in r²SCAN, LAK, HSE06 and semicore r²SCAN, and η in r²SCAN", "rows": ["24 (5 O) 1.85 2.06 -14.1 -14.3 -14.7 -15.5 0.57", "25 (4 O) 1.82 1.90 15.6 15.7 16.1 17.6 0.59", "26 (5 O) 1.82 2.12 -14.1 -14.2 -14.8 -15.5 0.52", "27 (4 O) 1.84 1.92 -11.5 -11.7 -12.1 -12.6 0.80", "28 (4 O) 1.84 1.94 22.1 22.4 22.7 24.3 0.79", "29 (5 O) 1.84 2.11 6.0 6.1 6.3 -6.7 0.98", "30 (4 O) 1.83 1.90 11.2 11.0 11.7 12.2 0.43", "31 (4 O) 1.83 1.88 -15.0 -15.0 -15.5 -16.2 0.66", "32 (4 O) 1.78 1.89 -19.6 -19.6 -20.5 -21.3 0.70", "33 (4 O) 1.82 1.87 7.4 7.5 7.5 8.2 0.45", "34 (5 O) 1.89 2.13 9.0 9.0 9.3 10.2 0.52", "35 (4 O) 1.81 1.86 13.6 13.6 14.1 14.7 0.72", "36 (4 O) 1.83 1.86 -9.0 -9.0 -9.3 -10.2 0.67", "37 (4 O) 1.83 1.91 -14.6 -14.5 -15.0 -15.7 0.59", "38 (5 O) 1.88 1.99 19.4 19.4 20.0 21.3 0.60", "39 (4 O) 1.80 1.90 -15.2 -15.2 -15.9 -16.8 0.24", "40 (5 O) 1.82 2.08 18.4 18.6 19.2 20.0 0.80", "41 (4 O) 1.83 1.86 -15.8 -15.8 -16.5 -17.1 0.54", "42 (5 O) 1.84 2.15 -21.9 -21.9 -22.8 -23.9 0.43", "43 (4 O) 1.83 1.88 11.7 11.6 12.1 13.0 0.77", "44 (5 O) 1.85 1.98 12.7 12.7 13.1 14.0 0.95", "45 (5 O) 1.88 2.04 23.9 24.4 24.7 25.7 0.48", "46 (4 O) 1.86 1.90 -13.4 -13.6 -13.7 14.2 0.98", "47 (4 O) 1.81 1.89 21.1 21.1 22.0 22.9 0.93", "48 (4 O) 1.84 1.87 -4.7 -4.6 -4.8 -5.2 0.87", "49 (4 O) 1.84 1.90 -15.1 -15.1 -15.7 -16.6 0.85", "50 (5 O) 1.83 1.99 23.4 23.5 24.1 25.0 0.32", "51 (5 O) 1.83 2.04 -13.2 -13.3 -13.8 -14.1 0.49", "52 (5 O) 1.91 1.95 11.2 11.2 11.5 12.7 0.89", "53 (4 O) 1.82 1.87 -11.0 -11.0 -11.4 -12.2 0.80", "54 (4 O) 1.82 1.91 -21.0 -21.1 -22.0 22.9 0.99", "55 (4 O) 1.84 1.87 -12.4 -12.3 -12.8 -13.6 0.34", "56 (4 O) 1.82 1.85 10.8 10.8 11.2 12.0 0.74", "57 (4 O) 1.80 1.94 26.1 26.2 27.2 28.1 0.55", "58 (4 O) 1.83 1.91 -16.8 -16.7 -17.6 -18.3 0.43", "59 (5 O) 1.89 2.19 -7.6 -7.6 -7.7 -7.8 0.77"], "mean_size_of_C_Q_MHz": {"all": {"r²SCAN": 14.7, "LAK": 14.8, "HSE06": 15.3, "semicore r²SCAN": 16.1}, "the 23 with 4 O": {"r²SCAN": 14.6, "LAK": 14.6, "HSE06": 15.1, "semicore r²SCAN": 15.9}, "the 13 with 5 O": {"r²SCAN": 15.0, "LAK": 15.1, "HSE06": 15.6, "semicore r²SCAN": 16.3}}}, "⁶⁷Zn": {"columns": "the atom (and its neighbours), its shortest and longest bonds in Å, C_Q in MHz in r²SCAN, LAK, HSE06 and semicore r²SCAN, and η in r²SCAN", "rows": ["60 (4 O) 1.88 2.31 37.4 38.0 38.1 38.4 0.61", "61 (5 O) 1.93 2.20 -21.5 -21.7 -22.0 -21.8 0.51", "62 (4 O) 1.86 2.05 26.5 27.0 27.1 26.4 0.67", "63 (4 O) 1.93 2.02 -11.0 -11.1 -11.3 -11.9 0.67", "64 (5 O) 1.92 2.17 -10.6 -10.8 -10.8 -11.2 0.81", "65 (4 O) 1.89 2.30 32.1 32.8 32.7 32.8 0.61", "66 (4 O) 1.95 1.99 20.3 20.6 20.6 21.4 0.68", "67 (4 O) 1.93 2.08 17.0 17.4 17.4 17.2 0.94", "68 (5 O) 1.92 2.23 22.1 22.5 22.1 23.7 0.85", "69 (4 O) 1.90 2.14 -32.5 -32.8 -34.2 -33.3 0.24", "70 (5 O) 2.02 2.17 -8.9 -9.1 -9.1 -10.5 0.73", "71 (4 O) 1.98 2.03 13.5 13.8 13.8 14.0 0.94"], "mean_size_of_C_Q_MHz": {"all": {"r²SCAN": 21.1, "LAK": 21.5, "HSE06": 21.6, "semicore r²SCAN": 21.9}, "the 8 with 4 O": {"r²SCAN": 23.8, "LAK": 24.2, "HSE06": 24.4, "semicore r²SCAN": 24.4}, "the 4 with 5 O": {"r²SCAN": 15.8, "LAK": 16.0, "HSE06": 16.0, "semicore r²SCAN": 16.8}}}, "¹⁷O": {"columns": "the atom (and its neighbours), its shortest and longest bonds in Å, C_Q in MHz in r²SCAN, LAK, HSE06 and semicore r²SCAN, and η in r²SCAN", "rows": ["72 (InGa2) 1.85 2.11 -2.81 -2.76 -2.82 -2.81 0.88", "73 (Ga3) 1.85 1.91 4.86 4.46 5.10 4.88 0.54", "74 (InGa2) 1.88 2.13 5.94 5.55 6.18 5.95 0.26", "75 (InGaZn) 1.82 2.09 5.36 4.88 5.64 5.36 0.67", "76 (Ga2Zn) 1.80 1.93 5.30 5.05 5.43 5.31 0.42", "77 (InGa2) 1.86 2.27 5.72 5.28 5.97 5.74 0.19", "78 (InGa2Zn) 1.89 2.19 4.31 4.24 4.37 4.32 0.40", "79 (In3Ga) 1.91 2.39 3.97 -3.86 4.07 3.96 0.99", "80 (In2Ga) 1.83 2.15 6.18 5.81 6.39 6.17 0.12", "81 (In3) 2.05 2.16 4.07 3.79 4.31 4.08 0.46", "82 (InGa2) 1.82 2.12 5.27 4.95 5.47 5.29 0.38", "83 (InGa2Zn) 1.84 2.45 2.97 2.76 3.14 2.98 0.64", "84 (Ga3) 1.80 1.95 4.97 4.62 5.17 4.99 0.29", "85 (In4) 2.08 2.43 2.81 2.66 2.95 2.79 0.73", "86 (InGa2) 1.87 2.14 4.87 4.56 5.11 4.89 0.69", "87 (In2GaZn) 1.93 2.21 -2.12 -2.04 -2.15 -2.11 0.78", "88 (InGaZn) 1.83 2.10 4.68 4.35 4.89 4.68 0.85", "89 (Ga3) 1.87 1.98 3.95 3.76 4.06 3.96 0.20", "90 (Ga2Zn2) 1.88 2.06 1.35 1.23 1.45 1.36 0.73", "91 (In2Ga) 1.83 2.18 4.11 3.78 4.35 4.13 0.79", "92 (In2GaZn) 1.87 2.30 -2.11 -2.04 -2.18 -2.12 0.59", "93 (In2Ga) 1.88 2.04 5.29 4.87 5.55 5.29 0.34", "94 (Ga3) 1.84 1.98 5.90 5.54 6.13 5.92 0.48", "95 (InGa2Zn) 1.88 2.29 -3.23 -3.07 -3.29 -3.23 0.35", "96 (InGaZn2) 1.85 2.30 3.22 3.02 3.36 3.21 0.84", "97 (In2GaZn) 1.91 2.26 -2.61 -2.43 -2.77 -2.63 0.59", "98 (In3) 2.05 2.13 5.12 4.68 5.46 5.12 0.31", "99 (InGa2) 1.85 2.18 5.60 5.14 5.88 5.62 0.53", "100 (In2Ga2) 1.88 2.29 -2.70 -2.51 -2.84 -2.70 0.71", "101 (In2Ga2) 1.93 2.26 2.41 2.32 2.43 2.41 0.87", "102 (InGa2) 1.84 2.13 4.62 4.21 4.88 4.63 0.68", "103 (Ga2) 1.84 1.87 5.30 4.94 5.50 5.32 0.69", "104 (In2Ga2) 1.87 2.41 2.69 2.55 -2.78 2.70 0.98", "105 (In2GaZn) 1.88 2.23 4.54 4.32 4.71 4.53 0.53", "106 (In3Ga) 1.90 2.41 -2.95 -2.76 -3.09 -2.93 0.87", "107 (Ga2Zn) 1.84 1.90 5.51 5.10 5.70 5.52 0.77", "108 (Ga2Zn) 1.83 1.98 6.11 5.65 6.32 6.12 0.27", "109 (InGa2) 1.84 2.23 5.93 5.52 6.17 5.95 0.24", "110 (In2Zn) 1.90 2.23 0.90 -0.80 0.96 0.89 0.93", "111 (Ga3Zn) 1.94 2.11 1.64 1.60 1.64 1.64 0.47", "112 (InGaZn) 1.82 2.10 4.22 3.93 4.42 4.21 0.43", "113 (InGa2) 1.81 2.17 5.90 5.47 6.12 5.92 0.19", "114 (InGa2) 1.82 2.32 5.63 5.29 5.85 5.65 0.56", "115 (InGa2) 1.83 2.16 4.52 4.21 4.72 4.54 0.34", "116 (InGa2) 1.85 2.14 4.37 4.10 4.49 4.38 0.77", "117 (InGa3) 1.90 2.56 1.99 1.86 2.06 2.00 0.90", "118 (InGa2Zn) 1.89 2.13 -2.12 -1.96 -2.26 -2.13 0.56", "119 (InGa2) 1.84 2.08 3.05 2.84 3.20 3.06 0.80", "120 (InGaZn) 1.94 2.15 4.06 3.76 4.26 4.08 0.61", "121 (GaZn2) 1.82 1.98 5.42 5.03 5.60 5.42 0.55", "122 (InGa2) 1.86 2.30 5.82 5.45 6.07 5.84 0.16", "123 (In2GaZn) 1.85 2.26 3.51 3.34 3.63 3.52 0.78", "124 (In2Zn2) 2.00 2.21 2.05 1.98 2.16 2.05 0.36", "125 (In2Zn) 1.88 2.16 2.67 2.55 2.71 2.68 0.68", "126 (In3Zn) 2.01 2.17 0.91 0.90 0.93 0.90 0.66", "127 (Ga2) 1.80 1.81 -4.80 -4.47 -5.06 -4.82 0.65", "128 (Ga2Zn) 1.82 2.09 4.82 4.51 5.00 4.84 0.58", "129 (Ga2Zn) 1.84 2.03 6.35 6.02 6.49 6.35 0.26", "130 (In3Ga) 1.99 2.30 -2.05 1.95 -2.12 -2.05 0.94", "131 (InGa2Zn) 1.88 2.13 -2.16 -2.06 -2.19 -2.17 0.80", "132 (Ga2Zn) 1.82 1.99 5.59 5.16 5.79 5.60 0.36", "133 (In2GaZn) 1.89 2.43 -3.65 -3.54 -3.72 -3.66 0.86", "134 (InGa2) 1.85 2.15 5.62 5.27 5.82 5.63 0.72", "135 (Ga3) 1.82 1.96 4.28 3.96 4.45 4.28 0.71", "136 (Ga3) 1.87 1.91 5.80 5.51 5.97 5.82 0.10", "137 (GaZn3) 1.88 2.07 -2.01 -1.88 -2.15 -2.02 0.53", "138 (InGaZn) 1.89 2.07 4.84 4.45 5.06 4.84 0.16", "139 (In2Ga) 1.83 2.09 5.36 4.93 5.62 5.37 0.76", "140 (In2Ga) 1.83 2.17 5.33 4.95 5.58 5.33 0.08", "141 (In3Zn) 1.98 2.20 -1.99 -1.87 -2.04 -1.97 0.33", "142 (InGa2) 1.83 2.09 4.69 4.45 4.82 4.71 0.57", "143 (InGa3) 1.88 2.30 -2.15 -2.05 -2.20 -2.16 0.35", "144 (InGa2Zn) 1.94 2.24 -1.00 -1.01 -1.05 -1.00 0.47", "145 (In2Ga) 1.83 2.14 4.10 3.77 4.36 4.10 0.88", "146 (InGa2) 1.87 2.29 5.68 5.31 5.89 5.70 0.49", "147 (In3Ga) 1.99 2.18 0.89 0.81 0.97 0.88 0.15", "148 (In3Ga) 1.87 2.41 3.91 3.62 4.15 3.93 0.14", "149 (Ga3) 1.86 1.89 4.45 4.14 4.65 4.46 0.46", "150 (InGaZn) 1.86 2.06 4.64 4.29 4.84 4.64 0.47", "151 (InGa2Zn) 1.91 2.15 -2.22 -2.20 -2.20 -2.22 0.61", "152 (InGaZn2) 1.86 2.29 1.98 1.85 2.01 1.97 0.83", "153 (InGa2) 1.83 2.24 3.78 3.51 4.00 3.81 0.55", "154 (Ga2Zn) 1.83 1.99 -3.25 -3.12 -3.30 -3.24 0.74", "155 (In4) 2.11 2.32 4.42 4.19 4.62 4.42 0.29", "156 (Ga2Zn) 1.85 2.01 6.07 5.64 6.26 6.08 0.79", "157 (In2Ga2) 1.89 2.42 -3.65 -3.48 -3.75 -3.66 0.75", "158 (InGa2) 1.84 2.15 4.90 4.64 5.08 4.91 0.33", "159 (Ga3) 1.85 1.94 6.55 6.23 6.72 6.57 0.53", "160 (InGaZn2) 1.89 2.38 2.56 2.42 2.65 2.57 0.79", "161 (Ga3) 1.84 1.95 4.70 4.36 4.91 4.71 0.48", "162 (In2Ga) 1.86 2.09 5.83 5.38 6.08 5.83 0.37", "163 (In2Ga) 1.84 2.20 5.16 4.78 5.43 5.16 0.14", "164 (InGaZn2) 1.92 2.29 -2.24 -2.15 -2.26 -2.24 0.49", "165 (In4) 2.10 2.24 -1.45 -1.44 -1.47 -1.44 0.87", "166 (In3Ga) 1.90 2.38 -2.68 -2.55 -2.80 -2.69 0.84", "167 (In3Zn) 2.13 2.23 2.67 2.45 2.85 2.67 0.27", "168 (In3) 2.09 2.26 -2.82 -2.57 -3.06 -2.81 0.17", "169 (InGaZn) 1.82 2.13 -4.17 -3.93 -4.36 -4.17 0.82", "170 (In2Ga) 1.78 2.18 5.26 4.88 5.50 5.26 0.39", "171 (In2Ga2) 1.97 2.22 2.60 2.50 2.70 2.59 0.54", "172 (InGa2Zn) 1.87 2.31 2.92 2.75 3.07 2.93 0.12", "173 (In2Ga) 1.88 2.14 5.26 4.85 5.53 5.27 0.56"], "mean_size_of_C_Q_MHz": {"all": {"r²SCAN": 3.96, "LAK": 3.71, "HSE06": 4.11, "semicore r²SCAN": 3.96}, "the 59 with 3 metals": {"r²SCAN": 4.88, "LAK": 4.55, "HSE06": 5.08, "semicore r²SCAN": 4.89}, "the 41 with 4 metals": {"r²SCAN": 2.57, "LAK": 2.44, "HSE06": 2.66, "semicore r²SCAN": 2.57}}}, "run_times": ["r²SCAN ground state, with core levels and field gradients, in VASP (174 atoms): 768 s on 16 vCPUs (Intel Xeon).", "LAK ground state, with core levels and field gradients, in VASP (174 atoms): 1,080 s on 16 vCPUs (AMD EPYC).", "HSE06 ground state, with core levels and field gradients, in VASP (174 atoms): 3,560 s on 16 vCPUs (AMD EPYC).", "semicore r²SCAN ground state, with core levels and field gradients, in VASP (174 atoms): 3,166 s on 16 vCPUs (AMD EPYC)."]}